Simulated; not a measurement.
{"formula": "Gd4MgRh", "space_group": "F-43m", "property": "magnetic ground state among collinear orders", "method": {"name": "r²SCAN", "program": "dft", "known_error": "On compounds whose moments are Gd's in our tests, it told rightly whether a magnet has a net moment or is an antiferromagnet in 74 of 88, and gave a net moment to 14 of the 68 antiferromagnets. Its competing phases and elements may have used any of our builds. Put on one zero, their energies agreed within 0.13 meV per atom in nine of ten, but about one magnetic run in fifty ended in another state."}, "notes": ["The moments are spins alone, and a site's is that within a sphere whose radius is about 0.4 of its atom's shortest bond.", "A label such as Gd1 counts that element's sites, in the structure's order.", "The polarisation is averaged over about 0.1 eV.", "r²SCAN can choose the wrong magnetic order in a metal."], "caution": "Some of these results are doubtful; see the notes after them.", "values": {"magnetic_order": "ferrimagnetic", "kind_of_order_is_decided_in_this_method": false, "net_moment_μB_per_formula_unit": 3.74, "magnetisation_T": 0.26, "site_moments_μB": {"Gd1": [7.12, -7.14], "Gd2": [7.49, -7.45], "Gd3": [7.2, -7.2], "Rh": [0.04, -0.24]}, "spin_polarisation_at_fermi_level_percent": 2, "list_of_orders": [{"order": "the ground state's order (spins opposed in 1/4 of the Gd1–Gd2 pairs at 3.56 Å and half of the Gd2–Gd2 pairs at 3.66 Å)", "energy_meV_per_magnetic_atom": -18.2}, {"order": "spins opposed in none of the Gd1–Gd2 pairs at 3.56 Å and 2/3 of the Gd2–Gd2 pairs at 3.66 Å", "energy_meV_per_magnetic_atom": -17.5}, {"order": "spins opposed in 3/4 of the Gd1–Gd2 pairs at 3.56 Å and half of the Gd2–Gd2 pairs at 3.66 Å", "energy_meV_per_magnetic_atom": -14.0}, {"order": "parallel spins", "energy_meV_per_magnetic_atom": 0}, {"order": "spins opposed in all of the Gd1–Gd2 pairs at 3.56 Å and none of the Gd2–Gd2 pairs at 3.66 Å", "energy_meV_per_magnetic_atom": 13.8}]}, "structure": {"cell": {"a": 13.855}, "sites": [["Gd", "16e", 0.0959, 0.0959, 0.0959], ["Gd", "24f", 0.3133, 0, 0], ["Gd", "24g", 0.5621, 0.25, 0.25], ["Mg", "16e", 0.329, 0.329, 0.329], ["Rh", "16e", 0.8914, 0.8914, 0.8914]], "relaxed_in": "r²SCAN", "starting_structure": "a calculated one from the Materials Project"}, "ground_state": {"method": "r²SCAN", "program": "dft", "energy_above_hull_meV_per_atom": 0}, "notes_on_the_results": {"notes": ["By their coarse meshes of k-points, the list's energies can be several meV off.", "The magnetic order is undecided, since the lowest states are too close to rank with confidence. One of them has opposed spins and no net moment, and the values are for another. Spins are opposed in 1/4 of the Gd1–Gd2 pairs at 3.55 Å and in half of the Gd2–Gd2 pairs at 3.66 Å.", "This is the lowest state found from 71 collinear starts. The list's distances and energies, per Gd, are from rougher runs with fewer k-points, on the structure relaxed from parallel spins. With the two compared states relaxed and with the full k-points, this state lies 22 meV per Gd below parallel spins. The list leaves out further states, from −8.6 up.", "In its magnetic order, a distortion strains the crystal by up to 0.4% and shifts atoms by up to 0.05 Å, which is averaged out in the structure that is given."]}}